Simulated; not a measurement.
{"formula": "U2Am3O10", "space_group": "C2/m", "property": "plasma frequency and Fermi velocity", "method": {"name": "r²SCAN+U (U = 1 eV on uranium)", "program": "The DFT code and BoltzTraP2 26.3.1", "known_error": "In our tests on 28 metals, its plasma frequencies missed the measured ones by 13% in the median and were mostly too high, most of all in the magnets Fe and FeSn, at 1.7 and 2.6 times the measured."}, "notes": ["BoltzTraP2 interpolated the bands from 779 irreducible k-points. The sums over the Fermi surface are at 300 K, without spin–orbit coupling. The plasma frequency is Drude's, unscreened. All electrons are taken to have one mean free path λ, which isn't calculated. Correlations that make electrons heavier are left out.", "In reality an actinide's 5f bands are much changed by spin–orbit coupling and by correlation, which are left out, so these figures are only a rough guide wherever those bands reach the Fermi level.", "These figures depend on the U, and this method can leave a real Mott insulator metallic.", "These are the figures of the magnetic order that is given, and can change much with that order.", "The remaining notes are on the crystal's structure and ground state.", "Nearly all the compounds of Am from which the hull is built are copies of like elements' compounds, so a missing competing phase is likelier than usual.", "A partly filled 5f shell has several states in r²SCAN, and a calculation can end in one that is up to 0.1 eV per atom above the lowest, with another gap and another ranking of the magnetic orders. In our tests against measurement, r²SCAN bound trivalent americium too weakly, by about 0.8 eV for each Am atom, and tetravalent by 0.4. So it can make americium divalent where it really isn't.", "The ground state's moments on uranium and americium are the spins alone, without the orbital moments that spin–orbit coupling brings. The real moments on uranium and americium, and their order, may be quite different, or they may vanish.", "r²SCAN+U can choose the wrong magnetic order, or give one to a crystal that really has none."], "caution": "The crystal's structure or ground state is in some doubt; see the notes after the results.", "values": {"plasma_frequency_eV": 1.02, "rms_fermi_velocity_1e5_m_per_s": 1.08, "resistivity_times_mean_free_path_1e-16_ohm_m2": 55.9, "lowest_plasma_frequency_eV": 0.69, "highest_plasma_frequency_eV": 1.36, "resistivity_times_mean_free_path_along_best_axis_1e-16_ohm_m2": 35.7, "resistivity_times_mean_free_path_along_worst_axis_1e-16_ohm_m2": 99.1, "spin_polarisation_of_current_percent": 100}, "structure": {"cell": {"a": 11.914, "b": 5.408, "c": 8.463, "beta": 133.2}, "sites": [["U", "4i", 0.1979, 0, 0.7969], ["Am", "2a", 0, 0, 0], ["Am", "4i", 0.3993, 0, 0.5971], ["O", "4h", 0, 0.2346, 0.5], ["O", "8j", 0.1046, 0.249, 0.8931], ["O", "8j", 0.2042, 0.2574, 0.2911]], "relaxed_in": "r²SCAN+U (U = 1 eV on uranium)", "starting_structure": "a guess, made by putting other elements into another crystal's structure, with its cell estimated from like compounds, by learned potentials and a fit to DFT's volumes"}, "ground_state": {"method": "r²SCAN+U", "program": "dft", "energy_above_hull_meV_per_atom": 8, "magnetic_order": "ferromagnetic"}, "notes_on_the_results": {"notes": ["The plasma frequency is 1.36 eV at 15° from the normal to the ab plane, 0.91 along b and 0.69 at 15° from a, with a root mean square of 1.02.", "The resistivity times λ is 35.7 × 10⁻¹⁶ Ω m² at 15° from the normal to the ab plane, 64.2 along b and 99.1 at 15° from a, with a harmonic mean of 55.9.", "The mean plasma frequency is 1.02 eV for the majority spin and 0.00 eV for the minority spin, which add in squares. In these sums the two spins have 0.45 and 0.00 states per eV and atom. With one relaxation time, the current's spin polarisation is 100%, in favour of the majority spin.", "The remaining notes are on the crystal's structure and ground state.", "r²SCAN puts the filled 5f levels of americium too high and the empty ones too low, which can close a gap, and then makes its magnetic order unreliable. Such salts are usually insulators, so the real crystal may well have a gap."]}, "run_times": {"this_property": ["r²SCAN+U single point with band energies, 6 runs (15 atoms, 576 k-points, spin-polarised): from 75 s (bands at 320 k-points) to 5.4 min (bands at 296 k-points) on 16 vCPUs, summing to 20 min.", "BoltzTraP2, band interpolation and Boltzmann transport, 3 runs (15 atoms, 10 bands): from 5 s (112 irreducible k-points) to 8 s (779 irreducible k-points) on 4 vCPUs (AMD EPYC), summing to 19 s.", "Together these used 5.3 vCPU-hours."]}}